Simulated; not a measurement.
{"formula": "WOBr4", "space_group": "I4", "property": "Bader charges", "method": {"name": "r²SCAN+rVV10, with Bader's analysis of the density", "program": "our DFT code", "known_error": "In our tests on over 100 crystals, our DFT code's and VASP's mean charges of an element differed by 0.01 e in the median, and by about 0.3 e at most, in perchlorates, where our DFT code's match a calculation with all the electrons."}, "notes": ["A Bader charge is not an oxidation state: in a salt it's usually smaller, and in an alloy it also counts how the atoms share the space.", "Our own script averages the atoms' charges, and gives any maximum of the density on a bond between two like atoms of a non-metal or metalloid to those atoms.", "The values leave out spin–orbit coupling.", "The remaining notes are on the crystal's structure and ground state.", "The gap of a halide in r²SCAN+rVV10 is typically 25 to 35% too narrow, by our tests.", "With spin–orbit coupling a gap in r²SCAN+rVV10 is usually too narrow, so it needn't be nearer the real one than the gap without."], "structure": {"cell": {"a": 9.03, "c": 3.85}, "sites": [["W", "2a", 0, 0, 0], ["O", "2a", 0, 0, 0.4557], ["Br", "8c", 0.0715, 0.7388, 0.9377]], "relaxed_in": "r²SCAN+rVV10", "starting_structure": "a calculated one from the Materials Project"}, "values": {"mean_charges_e": {"W": 2.43, "O": -1.01, "Br": -0.35}, "mean_basin_volumes_Å3": {"W": 11.4, "O": 13.2, "Br": 33.1}}, "ground_state": {"method": "r²SCAN+rVV10", "program": "our DFT code", "energy_above_hull_meV_per_atom": 0, "magnetic_order": "none"}, "run_times": {"this_property": ["Our DFT code, r²SCAN+rVV10 single point with Bader charges (6 atoms, 320 k-points): 28 s on 4 vCPUs (AMD EPYC)."]}}